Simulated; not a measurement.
{"formula": "ScNbCu", "space_group": "P4/nmm", "property": "orbital make-up of the electronic states", "method": {"name": "r²SCAN, with Löwdin's projections of the states", "program": "our DFT code", "known_error": "In our tests on 61 crystals, our DFT code and VASP agreed within 0.05 eV on a centre and 1 point on a share nine times in ten, but another choice of orbitals often changes a share by 10 to 60% of itself, and typically moves a centre by 0.1 eV, or by 0.3 for an early metal's d and 0.7 for a metal's p."}, "notes": ["Our DFT code projects the states on free atoms' orbitals, made orthogonal by Löwdin's method, and our own script averages over energy, so counts and shares are approximate.", "A shell's centre is the mean energy of the middle 80% of its filled states, over all its element's atoms, and its marks are the means around their 10% and 90% points. Its count includes its share of the bonds, so a formally empty shell has one too.", "Energies are from the Fermi level, and states are counted down to −12 eV, or −17 for Sc 3d and Nb 4d. A shell may have gaps between its marks, so its centre is a mean and needn't be a level. Weight in a distant band can pull a mark far out, and the centre too.", "Densities of states are of both spins, and are converged to about 5%, except beside narrow peaks and in dips. Those at the Fermi level are averaged over about 0.1 eV, so beside a steep edge they take in its tail.", "The rest of the states lies in shells that aren't named, such as most elements' outer s, or in no orbital, as between the atoms. Most metals' empty p shells aren't projected on, so their neighbours' counts and shares take in part of that weight.", "The d shell of Sc is wide enough to take in part of the neighbours' states, so its weight in the filled states and at the Fermi level can be too high."], "structure": {"origin_choice": 2, "cell": {"a": 3.374, "c": 9.194}, "sites": [["Sc", "2c", 0.25, 0.25, 0.2232], ["Nb", "2c", 0.25, 0.25, 0.5703], ["Cu", "2c", 0.25, 0.25, 0.9307]], "relaxed_in": "r²SCAN", "starting_structure": "a calculated one from the Alexandria database"}, "values": {"filled_shells": {"Sc 3d": {"electrons_per_atom": 1.9, "centre_eV": -1.61, "lower_mark_eV": -3.7, "upper_mark_eV": -0.2}, "Nb 4d": {"electrons_per_atom": 4.4, "centre_eV": -1.6, "lower_mark_eV": -3.1, "upper_mark_eV": -0.4}, "Cu 3d": {"electrons_per_atom": 9.7, "centre_eV": -3.08, "lower_mark_eV": -3.8, "upper_mark_eV": -2.3}}, "states_at_the_fermi_level_per_eV_per_atom": 0.71, "mean_states_per_eV_per_atom_in_ranges_from_the_fermi_level": {"−1.5 to 0 eV": 0.91, "−0.3 to 0 eV": 0.82, "0 to 0.3 eV": 0.67, "0 to 1.5 eV": 0.63}, "shares_at_the_fermi_level_percent": {"Nb 4d": 44, "Sc 3d": 36, "Cu 3d": 3, "the rest": 17}, "states_at_the_fermi_level_per_eV_per_atom_of_its_element": {"Sc 3d": 0.77, "Nb 4d": 0.95, "Cu 3d": 0.054}}, "ground_state": {"method": "r²SCAN", "program": "our DFT code", "energy_above_hull_meV_per_atom": 118, "magnetic_order": "none"}, "notes_on_the_results": {"notes": ["Within 1.5 eV of the Fermi level the density of states, per eV and atom and averaged over about 0.1 eV, is highest (1.42) at −0.80 eV. Within 1.5 eV of the Fermi level it is lowest (0.41) at +1.40 eV."]}, "run_times": {"this_property": ["Our DFT code, r²SCAN single point with density of states (6 atoms, 484 k-points, 2,527-point k-mesh for the density of states): 19 s on 4 vCPUs (AMD EPYC)."]}}